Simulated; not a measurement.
{"formula": "Sr2Zn2In3", "space_group": "Cmcm", "property": "Bader charges", "method": {"name": "r²SCAN, with Bader's analysis of the density", "program": "our DFT code", "known_error": "In our tests on over 100 crystals, our DFT code's and VASP's mean charges of an element differed by 0.01 e in the median, and by about 0.3 e at most, in perchlorates, where our DFT code's match a calculation with all the electrons."}, "notes": ["Sites are numbered by element in the order of the structure's list, and are given only where an element's atoms differ by 0.05 e or more.", "A Bader charge is not an oxidation state: in a salt it's usually smaller, and in an alloy it also counts how the atoms share the space.", "Our own script averages the atoms' charges, and gives any maximum of the density on a bond between two like atoms of a non-metal or metalloid to those atoms.", "Electrons between the atoms, as in an electride, count as an atom's unless the density has a maximum there."], "structure": {"cell": {"a": 4.758, "b": 20.774, "c": 7.697}, "sites": [["Sr", "4c", 0, 0.0539, 0.25], ["Sr", "4c", 0, 0.8348, 0.25], ["Zn", "8f", 0, 0.3181, 0.5769], ["In", "4c", 0, 0.2227, 0.25], ["In", "8f", 0, 0.4367, 0.0695]], "relaxed_in": "r²SCAN", "starting_structure": "a calculated one from the Alexandria database"}, "values": {"mean_charges_e": {"Sr": 1.36, "Zn": -0.32, "In": -0.69}, "charges_of_unlike_sites_e": {"In1": -0.51, "In2": -0.78}, "mean_basin_volumes_Å3": {"Sr": 21.0, "Zn": 23.1, "In": 34.0}}, "ground_state": {"method": "r²SCAN", "program": "our DFT code", "energy_above_hull_meV_per_atom": 110, "magnetic_order": "none"}, "run_times": {"this_property": ["Our DFT code, r²SCAN single point with Bader charges (14 atoms, 288 k-points): 19 s on 16 vCPUs (AMD EPYC)."]}}